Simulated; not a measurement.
{"material": "amorphous Si₉₃O₇ at 2.329 g/cm³", "family": "covalent amorphous films", "design": {"base": "Si", "second": "O", "second_percent": 7, "third": null, "third_percent": 0, "fourth": null, "fourth_percent": 0, "packing": 99}, "nominal_atomic_percent": {"O": 7.0, "Si": 93.0}, "method": "One cell of this glass, which learned potentials quenched from the melt and DFT then relaxed. One cell's values scatter about the glass's. Springs hindered gas molecules from forming while it was hot, and where there is Si they also hinder any O from bonding to C or H. The density is an input. So fast a quench leaves far more dangling bonds than a real film has, and the composition may really crystallise or unmix. VASP then calculated the cells in r²SCAN+rVV10 at one k-point, without spin. A cell counts as relaxed if no force is over 0.15 eV/Å. A learned potential proposes how the ions follow a strain or a field, and directions in which it slides are pinned. That can leave one cell's modulus a fifth too high. The moduli are Voigt's averages, an upper bound. Neighbours are counted within 0.4 Å of the sum of their covalent radii but not across four-membered rings, and their means are over the atoms other than hydrogen. The mean bond length averages each kind of bond's median, and leaves out bonds to hydrogen. The formation energy is from the elements' crystals and molecules, whose runs had their own cutoff and k-meshes, with no correction. The electrons' responses are plain r²SCAN's. The spectrum is of independent electrons on a finer mesh, with the empty bands raised by HSE06's shift. The index is at 633 nm, from ε∞ in a finite field, with that spectrum's dispersion. A defect's absorption can pull a cell's index below √ε∞.", "check_against_measurements": {"summary": "Against measurements on deposited films, at their measured densities, this method's mean error, and its root-mean-square error in a change, were: Young's modulus 15% high and 31% (9 cases, and 4 with no value); index 31% high and 76% (10 cases, and 7 with no value); dielectric constant κ 4% low and 23% (13 cases, and 1 with no value). Over amorphous materials of all sorts, they were 1% high and 2% for 50 bond lengths, and 1% high and 13% for 53 coordination numbers. The index did no better than predicting no change. No formation energy or thermal conductivity was compared.", "properties": {"Young's modulus": {"bar": "missed, with an error in a change of 31%, against a bar of 22% and 143% for predicting no change", "least_change_taken_as_resolved": "37%"}, "dielectric constant κ": {"bar": "missed, with an error in a change of 23%, against a bar of 15% and 40% for predicting no change", "least_change_taken_as_resolved": "27%"}, "mean bond length": {"bar": "missed, with an error in a change of 2.7% among films, against a bar of 2% and 22% for predicting no change", "least_change_taken_as_resolved": "4%"}, "mean coordination number": {"bar": "missed, with an error in a change of 13% (15% among films), against a bar of 10% and 69% for predicting no change", "least_change_taken_as_resolved": "17%"}}, "failed": {"refractive index": "an error in a change of 76%, against a bar of 3.5% and 18% for predicting no change"}}, "atoms_in_the_cell": {"O": 7, "Si": 93}, "density_g_per_cm3": 2.329, "youngs_modulus_gpa": 106.421, "mean_coordination": 3.86, "mean_bond_length_angstrom": 2.305, "formation_energy_ev_per_atom": -0.001, "pressure_gpa": 0.718, "bulk_modulus_gpa": 64.999, "shear_modulus_gpa": 43.362, "failures": [], "structure_from_the_learned_potential": {"cubic_cell_side_angstrom": 12.476, "positions_angstrom": {"O": [[5.103, 9.634, 10.327], [8.499, 0.614, 9.028], [9.638, 11.279, 10.369], [8.157, 0.684, 11.712], [7.055, 11.301, 10.596], [7.488, 9.32, 8.97], [5.76, 11.153, 8.368]], "Si": [[11.93, 5.365, 2.662], [3.518, 1.641, 1.743], [0.882, 6.792, 11.632], [11.25, 11.656, 10.452], [2.84, 0.136, 7.254], [6.371, 7.643, 1.597], [6.813, 1.142, 6.638], [9.602, 5.694, 2.586], [1.76, 5.042, 10.331], [11.543, 1.754, 1.669], [3.5, 8.883, 7.642], [8.962, 0.708, 7.421], [0.508, 4.547, 8.424], [1.037, 10.002, 6.12], [2.247, 3.337, 2.955], [6.907, 4.028, 4.703], [9.363, 12.315, 3.979], [5.573, 4.613, 11.236], [4.039, 10.729, 1.371], [3.918, 4.776, 2.213], [5.61, 2.108, 4.925], [1.396, 7.954, 7.257], [5.656, 11.733, 2.616], [2.62, 8.445, 11.538], [7.552, 10.222, 5.656], [7.8, 4.651, 6.709], [9.579, 11.309, 6.134], [0.206, 11.059, 8.702], [3.295, 7.647, 4.387], [1.875, 9.478, 4.006], [10.563, 2.407, 7.062], [11.389, 10.06, 5.274], [8.343, 12.238, 10.405], [1.684, 2.556, 5.077], [10.8, 7.802, 5.334], [10.843, 5.558, 8.25], [11.678, 10.057, 12.031], [8.343, 7.92, 8.916], [7.208, 3.064, 1.474], [3.998, 5.329, 9.573], [0.518, 0.288, 7.077], [2.231, 12.175, 0.673], [1.876, 3.316, 11.906], [4.664, 6.845, 7.807], [8.409, 8.921, 2.214], [11.58, 8.065, 10.817], [9.503, 4.982, 10.054], [3.728, 5.64, 5.993], [1.698, 0.982, 11.205], [12.232, 8.749, 8.681], [11.95, 1.656, 5.367], [10.923, 4.793, 11.898], [10.283, 1.931, 3.599], [6.363, 10.293, 9.571], [6.645, 3.08, 8.037], [9.372, 7.189, 10.884], [4.051, 3.471, 0.245], [4.205, 8.422, 0.832], [3.791, 10.788, 6.142], [8.31, 2.304, 11.964], [10.136, 4.562, 6.318], [7.218, 7.937, 5.474], [11.919, 1.371, 10.645], [10.607, 2.523, 12.168], [12.371, 2.226, 8.495], [3.506, 9.749, 9.818], [5.178, 5.367, 4.076], [11.229, 11.109, 3.191], [2.981, 6.894, 2.209], [11.935, 5.707, 5.031], [1.371, 9.988, 0.283], [3.483, 11.245, 3.814], [5.575, 7.659, 3.86], [1.37, 5.675, 6.504], [0.405, 8.989, 2.172], [0.795, 6.84, 1.499], [5.921, 11.475, 6.766], [8.67, 3.634, 3.216], [8.953, 7.462, 3.978], [7.618, 10.826, 3.385], [6.758, 5.394, 0.66], [4.442, 3.892, 7.727], [10.607, 9.611, 1.558], [10.379, 7.817, 7.661], [2.162, 0.733, 3.661], [3.62, 2.183, 6.371], [0.493, 3.557, 1.489], [7.479, 3.642, 10.195], [0.455, 12.472, 2.266], [9.034, 5.875, 0.324], [2.377, 11.864, 9.474], [5.65, 1.566, 2.64], [6.983, 6.695, 7.45]]}}, "structure_relaxed_by_dft": {"cubic_cell_side_angstrom": 12.476, "positions_angstrom": {"O": [[5.128, 9.535, 10.254], [8.485, 0.594, 9.046], [9.633, 11.226, 10.36], [8.195, 0.643, 11.722], [7.049, 11.261, 10.618], [7.525, 9.36, 8.909], [5.764, 11.189, 8.397]], "Si": [[11.93, 5.365, 2.659], [3.559, 1.612, 1.747], [0.842, 6.765, 11.634], [11.233, 11.634, 10.5], [2.778, 0.175, 7.272], [6.391, 7.648, 1.57], [6.785, 1.141, 6.667], [9.591, 5.735, 2.618], [1.722, 5.019, 10.337], [11.497, 1.728, 1.661], [3.496, 8.859, 7.628], [8.941, 0.718, 7.437], [0.493, 4.525, 8.419], [1.09, 9.777, 5.971], [2.187, 3.346, 2.976], [6.926, 4.022, 4.717], [9.27, 12.345, 4.001], [5.557, 4.57, 11.277], [4.347, 10.845, 0.712], [3.912, 4.756, 2.259], [5.626, 2.097, 4.922], [1.414, 7.894, 7.301], [5.515, 11.639, 2.579], [2.652, 8.358, 11.516], [7.513, 10.217, 5.654], [7.817, 4.672, 6.721], [9.54, 11.322, 6.148], [0.216, 11.085, 8.765], [3.335, 7.713, 4.382], [2.02, 9.566, 3.84], [10.52, 2.434, 7.057], [11.407, 10.147, 5.3], [8.344, 12.194, 10.415], [1.619, 2.637, 5.106], [10.863, 7.844, 5.348], [10.827, 5.547, 8.277], [11.742, 10.079, 12.093], [8.363, 7.95, 8.874], [7.22, 3.046, 1.478], [3.978, 5.275, 9.62], [0.452, 0.323, 7.136], [2.244, 12.172, 0.641], [1.834, 3.307, 11.918], [4.652, 6.762, 7.823], [8.427, 8.943, 2.241], [11.586, 8.09, 10.842], [9.497, 4.973, 10.088], [3.696, 5.672, 5.943], [1.674, 0.987, 11.206], [12.263, 8.772, 8.705], [11.901, 1.626, 5.372], [10.952, 4.801, 11.924], [10.259, 1.933, 3.599], [6.373, 10.276, 9.556], [6.66, 3.086, 8.056], [9.368, 7.203, 10.864], [3.991, 3.488, 0.282], [4.227, 8.45, 0.809], [3.731, 10.833, 6.184], [8.304, 2.263, 11.981], [10.143, 4.598, 6.315], [7.214, 7.923, 5.478], [11.881, 1.354, 10.679], [10.588, 2.544, 12.182], [12.299, 2.222, 8.526], [3.51, 9.724, 9.821], [5.206, 5.362, 4.093], [11.177, 11.198, 3.232], [2.992, 6.902, 2.218], [11.943, 5.723, 5.019], [1.476, 9.931, 0.301], [3.545, 11.379, 3.904], [5.597, 7.651, 3.833], [1.37, 5.626, 6.503], [0.431, 8.979, 2.165], [0.807, 6.828, 1.501], [5.883, 11.481, 6.79], [8.677, 3.655, 3.215], [8.996, 7.509, 4.024], [7.539, 10.834, 3.387], [6.797, 5.378, 0.658], [4.447, 3.889, 7.753], [10.644, 9.654, 1.618], [10.417, 7.816, 7.67], [2.124, 0.823, 3.626], [3.597, 2.204, 6.337], [0.438, 3.529, 1.49], [7.472, 3.618, 10.22], [0.432, 12.465, 2.236], [9.072, 5.886, 0.345], [2.385, 11.866, 9.501], [5.689, 1.503, 2.648], [6.974, 6.695, 7.453]]}}, "run_times": ["melt and quenches on learned NEPs in LAMMPS, and an anneal on PET-MAD-S 1.6, 6 runs (100 atoms): 3,128 to 3,494 s each on 4 vCPUs (AMD EPYC).", "r²SCAN+rVV10 relaxation in VASP, 6 runs (100 atoms): 666 to 2,629 s each on 16 vCPUs (AMD EPYC, Intel Xeon).", "r²SCAN response to a field in VASP, with no result: 218 s on 16 vCPUs (AMD EPYC).", "r²SCAN+rVV10 elastic constants in VASP, 6 runs (100 atoms): 1,421 to 2,400 s each on 16 vCPUs (AMD EPYC).", "HSE06 levels in VASP, 4 runs (100 atoms): 169 to 378 s each on 16 vCPUs (AMD EPYC, Intel Xeon).", "r²SCAN optical spectrum in VASP, 4 runs (100 atoms): 782 to 1,164 s each on 16 vCPUs (AMD EPYC, Intel Xeon).", "r²SCAN response to a field in VASP, 3 runs (100 atoms): 2,292 to 3,058 s each on 16 vCPUs (AMD EPYC).", "r²SCAN+rVV10 force constants in VASP, 3 runs (100 atoms): 1,026 to 1,409 s each on 16 vCPUs (AMD EPYC)."]}